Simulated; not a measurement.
{"formula": "CsFe2PuCl8", "space_group": "C2", "property": "refractive index and optical absorption", "method": {"name": "r²SCAN+U+rVV10 by independent particles, moved to HSE06's gap, without excitons, local fields, phonons or spin–orbit coupling", "program": "dft", "known_error": "We have no test on magnets, and in our tests on 54 other crystals with direct gaps over 1.2 eV, it missed the refractive index measured below the gap by 3% on average."}, "notes": ["Spin–orbit coupling, which is left out, splits a partly filled f shell, and may change the gap and this spectrum markedly.", "The onsets share the error of HSE06's gap. We have no test on such magnets, and in our tests on four magnetic dioxides of actinides HSE06 missed the measured gap by 0.3 eV on average.", "Coordinates of k are in the reciprocal axes of the conventional cell.", "The remaining notes are on the crystal's structure and ground state.", "A partly filled 5f shell has several states in r²SCAN, and a calculation can end in one that is up to 0.1 eV per atom above the lowest, with another gap and another ranking of the magnetic orders.", "r²SCAN puts the filled 5f levels of plutonium too high and the empty ones too low, so the real gap may be much wider than r²SCAN's, as it was by 1.5 to 2 eV in our tests of three dioxides.", "With spin–orbit coupling a gap in r²SCAN+U+rVV10 is usually too narrow, so it needn't be nearer the real one than the gap without.", "r²SCAN+U+rVV10 can choose the wrong magnetic order, or give one to a crystal that really has none.", "With a U, an order of the d orbitals can distort a crystal far more than it really does."], "caution": "Some of these results are doubtful; see the notes after them.", "values": {"refractive_index_at_long_wavelengths": 1.69, "electronic_permittivity": 2.85, "refractive_index_at_589_nm": 1.71, "refractive_index_at_589_nm_by_polarisation": {"along b": 1.69, "at 21° from a": 1.71, "at 12° from c": 1.74}, "birefringence_at_long_wavelengths": 0.047, "birefringence_at_589_nm": 0.049, "abbe_number": 34, "onset_of_direct_absorption_at_1_per_μm_eV": 3.62, "onset_above_band_gap_eV": 0.65, "onset_of_direct_absorption_at_10_per_μm_eV": 5.93, "direct_absorption_at_589_nm_per_μm": 0, "efficiency_of_an_ideal_solar_cell_0.5_μm_thick_by_direct_absorption_percent": 1.1}, "structure": {"cell": {"a": 10.172, "b": 7.199, "c": 10.081, "beta": 99.58}, "sites": [["Cs", "2a", 0, 0, 0], ["Fe", "4c", 0.1111, 0.4896, 0.2769], ["Pu", "2b", 0, 0.9929, 0.5], ["Cl", "4c", 0.0328, 0.7451, 0.7099], ["Cl", "4c", 0.0408, 0.2396, 0.709], ["Cl", "4c", 0.1752, 0.4694, 0.0767], ["Cl", "4c", 0.2324, 0.4877, 0.4958]], "relaxed_in": "r²SCAN+U+rVV10 (U = 2.5 eV on Fe)", "starting_structure": "a calculated one from the Alexandria database"}, "ground_state": {"method": "r²SCAN+U+rVV10", "program": "dft", "energy_above_hull_meV_per_atom": 108, "magnetic_order": "ferrimagnetic", "kind_of_order_is_decided_in_this_method": false}, "notes_on_the_results": {"notes": ["Every transition is moved up by 1.84 eV, which makes the least direct gap 2.97 eV, as in HSE06. That is also its band gap.", "The transition across r²SCAN+U+rVV10's least direct gap, at the zone-boundary point k = (0.5, 0.5, −0.5), is forbidden or nearly so: its Kane energy 2|p|²/m is under 0.01 eV. No transition at that point up to 3.0 eV higher has a mean Kane energy of 1 eV.", "Direct absorption that is under 1 per μm, but can still matter in a thick piece, begins at the least direct gap of 2.97 eV.", "Some polarisation reaches 1 per μm at 3.11 eV, but from 3.19 to 3.60 eV none does, and only at 3.74 eV do they all. The first polarisation lies along b and the last at 24° from a, 90° apart. In between, the strongest absorption falls back to 0.00 per μm, at 3.50 eV.", "Up to 10 eV, the mean ε₂, smoothed by 0.1 eV, has peaks of 0.33 at 3.8 eV, 1.3 at 6.6 eV and 2.5 at 9.1 eV.", "Sunlight (AM1.5G) offers 2.0 mA/cm² above the band gap of 2.97 eV, of which a film 500 nm thick on a mirror, with no reflection at its front, absorbs 0.5. With only the radiative loss of a perfect absorber with that gap, a film's efficiency would be 1.1%. That is as uncertain as the absorption near the edge.", "The shift exceeds the gap that it corrects, so the strength of the absorption near the edge is uncertain. Where that absorption is strong, the index is uncertain too, even at long wavelengths. In a magnet one shift for all transitions is crude, and those within an ion's own shell, which colour many such crystals, are missing. With Pu, spin–orbit coupling could lower the edge by anything from almost nothing to about 1.2 eV, and no value from this spectrum is corrected for that. If p, d or f levels of Pu form a band edge, spin–orbit coupling mixes them, which can brighten a weak or forbidden transition, though not one that parity forbids, and can shrink the spread between polarisations. r²SCAN+U+rVV10 misplaces the f levels of Pu, so the transitions from or to them are unreliable.", "A weaker band lies below the main absorption, and the onset at 1 per μm may be either's.", "The remaining notes are on the crystal's structure and ground state.", "The crystal's relaxation began in space group C2/m with 12 atoms in the primitive cell, and didn't keep that symmetry.", "The ground state's moments on plutonium are the spins alone, without the orbital moments that spin–orbit coupling brings. The real moments on plutonium, and their order, may be quite different, or they may vanish.", "The magnetic order is undecided, since the lowest states are too close to rank with confidence."]}, "run_times": {"this_property": ["HSE06 single point with band energies, 2 runs (12 atoms, 24 k-points, bands at 2 k-points, spin-polarised): 6.1 to 21 min each on 16 vCPUs (Intel Xeon).", "PBEsol+U single point, 2 runs (12 atoms, 9 k-points, spin-polarised): 17 s to 2.2 min each on 4 vCPUs (Intel Xeon).", "PBEsol+U search for the lowest filling of the orbitals (12 atoms, 9 k-points, spin-polarised, light settings): 58 s on 4 vCPUs (Intel Xeon).", "r²SCAN+U+rVV10 single point with independent-particle optics, 2 runs (12 atoms, 120 k-points, spin-polarised): 2.4 min (1 k-point for the optics, 42 empty bands) and 16 min (86 empty bands, k·p interpolation between the k-points) on 16 vCPUs (Intel Xeon).", "Together these used 12 vCPU-hours."]}}